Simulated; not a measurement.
{"formula": "Ba2Mg6Si3", "space_group": "P-62m", "property": "plasma frequency and Fermi velocity", "method": {"name": "r²SCAN", "program": "The DFT code and BoltzTraP2 26.3.1", "known_error": "In our tests on 28 metals, its plasma frequencies missed the measured ones by 13% in the median and were mostly too high, most of all in the magnets Fe and FeSn, at 1.7 and 2.6 times the measured."}, "notes": ["BoltzTraP2 interpolated the bands from 80 irreducible k-points. The sums over the Fermi surface are at 300 K, without spin–orbit coupling. The plasma frequency is Drude's, unscreened. All electrons are taken to have one mean free path λ, which isn't calculated. Correlations that make electrons heavier are left out."], "structure": {"cell": {"a": 8.461, "c": 4.608}, "sites": [["Ba", "2c", "1/3", "2/3", 0], ["Mg", "3f", 0.2034, 0, 0], ["Mg", "3g", 0.7032, 0, 0.5], ["Si", "3g", 0.365, 0, 0.5]], "relaxed_in": "r²SCAN", "starting_structure": "a calculated one from the Alexandria database"}, "values": {"plasma_frequency_eV": 2.06, "rms_fermi_velocity_1e5_m_per_s": 3.27, "resistivity_times_mean_free_path_1e-16_ohm_m2": 39.8, "lowest_plasma_frequency_eV": 1.49, "highest_plasma_frequency_eV": 2.89, "resistivity_times_mean_free_path_along_best_axis_1e-16_ohm_m2": 20.8, "resistivity_times_mean_free_path_along_worst_axis_1e-16_ohm_m2": 73.4}, "ground_state": {"method": "r²SCAN", "program": "dft", "energy_above_hull_meV_per_atom": 49, "magnetic_order": "none"}, "notes_on_the_results": {"notes": ["The plasma frequency is 1.49 eV in the ab plane and 2.89 along c, with a root mean square of 2.06. On their own k-mesh, these sums have 0.40 states per eV and atom at the Fermi level.", "The resistivity times λ is 73.4 × 10⁻¹⁶ Ω m² in the ab plane and 20.8 along c, with a harmonic mean of 39.8."]}, "run_times": {"this_property": ["r²SCAN single point with band energies (11 atoms, 225 k-points, bands at 42 k-points): 22 s on 4 vCPUs (AMD EPYC).", "r²SCAN single point with band energies, 2 runs (11 atoms, 225 k-points): 10 s (bands at 80 k-points) and 21 s (bands at 320 k-points) on 16 vCPUs (AMD EPYC).", "BoltzTraP2, band interpolation and Boltzmann transport, 2 runs (11 atoms, 3 bands): 2 s (42 irreducible k-points) and 3 s (80 irreducible k-points) on 4 vCPUs (AMD EPYC).", "Together these used 10 vCPU-minutes."]}}